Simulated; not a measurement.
{"formula": "ScRuCuZn", "space_group": "Pmmm", "property": "orbital make-up of the electronic states", "method": {"name": "r²SCAN, with Löwdin's projections of the states", "program": "our DFT code", "known_error": "In our tests on 61 crystals, our DFT code and VASP agreed within 0.05 eV on a centre and 1 point on a share nine times in ten, but another choice of orbitals often changes a share by 10 to 60% of itself, and typically moves a centre by 0.1 eV, or by 0.3 for an early metal's d and 0.7 for a metal's p."}, "notes": ["Our DFT code projects the states on free atoms' orbitals, made orthogonal by Löwdin's method, and our own script averages over energy, so counts and shares are approximate.", "A shell's centre is the mean energy of the middle 80% of its filled states, over all its element's atoms, and its marks are the means around their 10% and 90% points. Its count includes its share of the bonds, so a formally empty shell has one too.", "In our tests against measurement (in arXiv:1505.05245 and arXiv:2007.11150), r²SCAN put the d states of Zn and Cd 1.6 to 3.2 eV too high.", "Energies are from the Fermi level, and states are counted down to −12 eV, or −17 for Sc 3d and Zn 3d. A shell may have gaps between its marks, so its centre is a mean and needn't be a level. Weight in a distant band can pull a mark far out, and the centre too.", "Densities of states are of both spins, and are converged to about 5%, except beside narrow peaks and in dips. Those at the Fermi level are averaged over about 0.1 eV, so beside a steep edge they take in its tail.", "The d shell of Sc is wide enough to take in part of the neighbours' states, so its weight in the filled states and at the Fermi level can be too high."], "caution": "Some of these results are doubtful; see the notes after them.", "values": {"filled_shells": {"Sc 3d": {"electrons_per_atom": 2.0, "centre_eV": -2.56, "lower_mark_eV": -5.1, "upper_mark_eV": -0.6}, "Ru 4d": {"electrons_per_atom": 7.8, "centre_eV": -2.13, "lower_mark_eV": -4.2, "upper_mark_eV": -0.9}, "Cu 3d": {"electrons_per_atom": 9.7, "centre_eV": -3.5, "lower_mark_eV": -4.2, "upper_mark_eV": -2.5}, "Zn 3d": {"electrons_per_atom": 9.9, "centre_eV": -7.37, "lower_mark_eV": -7.5, "upper_mark_eV": -7.1}}, "states_at_the_fermi_level_per_eV_per_atom": 0.2, "mean_states_per_eV_per_atom_in_ranges_from_the_fermi_level": {"−1.5 to 0 eV": 0.62, "−0.3 to 0 eV": 0.2, "0 to 0.3 eV": 0.24, "0 to 1.5 eV": 0.5}, "shares_at_the_fermi_level_percent": {"Ru 4d": 26, "Sc 3d": 25, "Cu 3d": 3, "Zn 3d": 1, "the rest": 46}, "states_at_the_fermi_level_per_eV_per_atom_of_its_element": {"Sc 3d": 0.2, "Ru 4d": 0.21, "Cu 3d": 0.026, "Zn 3d": 0.006}}, "structure": {"cell": {"a": 3.458, "b": 3.984, "c": 4.195}, "sites": [["Sc", "1a", 0, 0, 0], ["Ru", "1f", 0.5, 0.5, 0], ["Cu", "1d", 0.5, 0, 0.5], ["Zn", "1g", 0, 0.5, 0.5]], "relaxed_in": "r²SCAN", "starting_structure": "a calculated one from the Alexandria database"}, "ground_state": {"method": "r²SCAN", "program": "our DFT code", "energy_above_hull_meV_per_atom": 36, "magnetic_order": "none"}, "notes_on_the_results": {"notes": ["Within 1.5 eV of the Fermi level the density of states, per eV and atom and averaged over about 0.1 eV, is highest (1.32) at −1.45 eV. Within 1.5 eV of the Fermi level it is lowest (0.18) at −0.05 eV.", "The rest of the states lies in shells that aren't named, such as most elements' outer s, or in no orbital, as between the atoms. At the Fermi level it is so large that the named shells are a poor description. Most metals' empty p shells aren't projected on, so their neighbours' counts and shares take in part of that weight."]}, "run_times": {"this_property": ["Our DFT code, r²SCAN single point with density of states (4 atoms, 810 k-points, 5,168-point k-mesh for the density of states): 38 s on 4 vCPUs (AMD EPYC)."]}}